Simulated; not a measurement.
{"formula": "WSi2O6", "space_group": "C2/c", "property": "vacancy", "of": {"defect": "W vacancy", "charge": 0}, "method": {"name": "r²SCAN+U (U = 3 eV on W) supercell, relaxed in a fixed cell", "program": "dft", "known_error": ""}, "notes": ["Only the neutral defect was calculated, though in a crystal with a gap a charged one may cost less.", "The values leave out spin–orbit coupling.", "The remaining notes are on the crystal's structure and ground state.", "The gap in r²SCAN+U may be too narrow, but a U on Mo or W can also open a gap in a crystal that is really a metal.", "The magnetic orders were compared without spin–orbit coupling, which is strong on W, and can change which is lowest.", "r²SCAN+U can choose the wrong magnetic order, or give one to a crystal that really has none."], "caution": "Some of these results are doubtful; see the notes after them.", "structure": {"cell": {"a": 9.724, "b": 9.093, "c": 5.373, "beta": 110.65}, "sites": [["W", "4e", 0, 0.1061, 0.25], ["Si", "8f", 0.1933, 0.4187, 0.2457], ["O", "8f", 0.1237, 0.0641, 0.6352], ["O", "8f", 0.1397, 0.2516, 0.2082], ["O", "8f", 0.1387, 0.4977, 0.4636]], "relaxed_in": "r²SCAN+U (U = 3 eV on W)", "starting_structure": "a calculated one from the Alexandria database"}, "values": {"formation_energy_with_its_atom_put_in_its_element_eV": null, "element_as": null, "change_of_net_moment_muB": null}, "ground_state": {"method": "r²SCAN+U", "program": "dft", "energy_above_hull_meV_per_atom": 84, "magnetic_order": "ferromagnetic", "kind_of_order_is_decided_in_this_method": false}, "notes_on_the_results": {"notes": ["Those differ slightly, which adds to the error of any difference between the runs, and can by itself fail a check.", "Its energy isn't settled. Of the 64 atoms over 5.0 Å away, it moves 1 by more than the 0.5 Å that is allowed. The largest such move is O's 0.54 Å, so the supercell may be too small for it, or the crystal unstable. In a supercell of 108 atoms that repeats every 10.6 Å, the calculation gave 3.95 eV for the vacancy, against W's fitted energy. The cell's net moment changed by −6.00 μB. A lone vacancy's energy in this crystal may be very different, so nothing here counts as a value. A learned potential (PET-OMat) gave DFT its first guess. Five further starting structures for DFT had a new bond or two between the vacancy's anions, or one anion moved into the empty site. Those gave no clearly lower form.", "The remaining notes are on the crystal's structure and ground state.", "Started from a learned potential's guess instead, DFT relaxes the crystal into another form, with space group C2/c and 11.99 Å³ per atom, which is 10 meV per atom lower.", "Another structure of this formula, one from the Materials Project in space group C2/c too, with much the same sites but 3% smaller in volume, lies 10 meV per atom below the crystal.", "The magnetic order is undecided, since the lowest states are too close to rank with confidence.", "The gap depends on the order: in r²SCAN+U and on the same k-points, another state, with opposed spins and no net moment, has a gap that is 0.06 eV wider.", "A U works against bonds between atoms of Mo or W, and favours moments in their place. In this crystal, atoms of Mo or W have moments, and their polyhedra share edges or faces. Not all such neighbours really bond. But if these do, their moments, their couplings and the gap may be false, and a form with shorter bonds may be more stable. An oxide may also seem much more stable than it is: of 36 with such moments, the U lowered the energy above the hull in 28, and by over 100 meV per atom in 11."]}, "run_times": {"this_property": ["The learned potential PET-OMat, relaxations of a supercell with a vacancy (107 atoms, 1 defect position): 3.4 min on 16 vCPUs (AMD EPYC).", "r²SCAN+U relaxation in a fixed cell, 20 runs (4 k-points, spin-polarised): from 3.0 min (108 atoms, 8 steps) to 17 min (107 atoms, 39 steps) on 16 vCPUs (AMD EPYC), summing to 2.0 h.", "r²SCAN+U single point, 2 runs (18 atoms, spin-polarised): 15 s (24 k-points) and 55 s (72 k-points) on 4 vCPUs (Intel Xeon).", "r²SCAN+U single point, 2 runs (107 atoms, 12 k-points, spin-polarised): 78 s to 1.8 min each on 16 vCPUs (AMD EPYC).", "r²SCAN+U relaxation in a fixed cell (107 atoms, 4 k-points, spin-polarised, 21 steps): 64 min on 16 vCPUs (AMD EPYC).", "Together these used 52 vCPU-hours.", "Its runs, timed or not, include those on the perfect crystal, but not any shared ones behind its element's energy."]}}